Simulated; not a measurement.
{"formula": "MnAlF5", "space_group": "C2/c", "property": "band gap and magnetic moments under pressure", "method": {"name": "r²SCAN+U (U = 1.7 eV on Mn), from cells of slightly less and more volume with the shape and atoms relaxed, at 0 K", "program": "dft", "known_error": "In our tests of r²SCAN on nine mostly stiff crystals without moments, the gap's dE/d ln V was on average 1.0 eV from the measured one and its dE/dP 7 meV per GPa, though a soft crystal's error per GPa can be many times that, and those tests say nothing of a magnet's slopes."}, "notes": ["The remaining notes are on the crystal's structure and ground state.", "In our tests on five chlorides and bromides, the gap in r²SCAN with a U was up to 1.5 eV too narrow. We have tested no fluoride, whose gap may be several eV too narrow.", "r²SCAN+U can choose the wrong magnetic order, or give one to a crystal that really has none."], "caution": "Some of these results are doubtful; see the notes after them.", "values": {"gap_slope_with_pressure_meV_per_GPa": null, "gap_slope_with_log_volume_eV": null, "least_direct_gap_slope_with_log_volume_eV": null, "log_moment_slope_with_log_volume": 0.01, "hydrostatic_bulk_modulus_GPa": 74.5}, "structure": {"cell": {"a": 8.4, "b": 6.174, "c": 7.171, "beta": 115.35}, "sites": [["Mn", "4e", 0, 0.4671, 0.25], ["Al", "4a", 0, 0, 0], ["F", "4e", 0, 0.0544, 0.25], ["F", "8f", 0.015, 0.2905, 0.9776], ["F", "8f", 0.2327, 0.0234, 0.6198]], "relaxed_in": "r²SCAN+U (U = 1.7 eV on Mn)", "starting_structure": "a calculated one from the Open Quantum Materials Database"}, "ground_state": {"method": "r²SCAN+U", "program": "dft", "energy_above_hull_meV_per_atom": 13, "band_gap_eV": 5.0, "magnetic_order": "antiferromagnetic"}, "notes_on_the_results": {"notes": ["With 2% less and more volume (steps of 0.02 in ln V), and the shape and atoms relaxed, in the same magnetic order, the pressure changes by +1.71 and −1.27 GPa, which is a bulk modulus of 74.5 GPa. Each 1% of volume changes a by 0.19%, b by 0.57% and c by 0.23%, and the angles too.", "The r²SCAN+U gap changes by +32 meV when squeezed and by −55 meV when stretched. Those make no single slope. The squeezed side alone gives a dE/d ln V of −1.62 eV and the stretched side −2.77, and neither counts as a result.", "The least direct gap changes by +31 meV when squeezed and by −53 meV when stretched. Those make no single slope. The squeezed side alone gives a dE/d ln V of −1.53 eV and the stretched side −2.66, and neither counts as a result.", "The integral of the spin density's size, which is 0.71 μB per atom, changes by −0.02% when squeezed and by 0.00% when stretched, so d ln m/d ln V is 0.01."]}, "run_times": {"this_property": ["r²SCAN+U relaxation in a fixed cell, 9 runs (14 atoms, 245 k-points, spin-polarised): from 33 s (3 steps) to 62 s (5 steps) on 16 vCPUs (AMD EPYC), summing to 7.1 min.", "r²SCAN+U single point with band energies, 3 runs (14 atoms, 245 k-points, spin-polarised): from 19 s (bands at 43 k-points) to 23 s (bands at 66 k-points) on 16 vCPUs (AMD EPYC), summing to 62 s.", "Together these used 2.2 vCPU-hours."]}}